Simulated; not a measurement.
{"material": "amorphous Ta₇₆Co₁₃W₁₁", "nominal_atomic_percent": {"Co": 13.0, "Ta": 76.0, "W": 11.0}, "how_its_cells_were_made": "The learned potential PET-OMat-S 1.0 cooled 6 melts of about 100 atoms (starting temperature 2800 to 3300 K) at 22 to 26 K/ps, with its pressure corrected to DFT's, to 45% of their starting temperature, and then to 300 K in a few ps. VASP, in r²SCAN at one k-point, with collinear spin from a ferromagnetic start, then relaxed each glass's atoms and volume at 0 K. So fast a quench leaves more disorder than a real glass has, and the composition may really crystallise or unmix.", "cell": "Number 4 of 6. One cell's values scatter about the glass's.", "atoms_in_the_cell": {"Co": 13, "Ta": 77, "W": 11}, "structure": {"method": "A learned potential's quench, relaxed in r²SCAN by VASP.", "cubic_cell_side_angstrom": 12.047, "positions_angstrom": {"Co": [[1.55, 8.79, 10.54], [2.53, 9.01, 6.14], [0.54, 3.0, 4.93], [6.9, 8.0, 8.19], [8.45, 4.08, 5.99], [8.72, 11.24, 11.79], [2.91, 9.88, 8.43], [0.13, 0.63, 1.47], [10.87, 9.35, 7.28], [9.05, 3.7, 1.34], [5.35, 9.55, 11.97], [5.28, 1.43, 1.13], [7.75, 4.72, 3.44]], "Ta": [[7.63, 10.15, 4.01], [10.63, 0.06, 7.71], [2.41, 6.12, 8.8], [2.9, 9.93, 3.96], [0.47, 10.52, 12.02], [4.17, 7.75, 7.33], [7.01, 6.91, 10.79], [11.35, 4.78, 9.05], [0.97, 5.06, 1.17], [10.12, 10.5, 5.06], [6.53, 3.3, 7.35], [9.55, 7.63, 9.1], [3.19, 10.98, 10.69], [10.39, 10.0, 9.84], [1.59, 3.86, 7.2], [0.81, 8.37, 8.08], [7.89, 1.99, 11.54], [9.52, 3.12, 3.91], [8.56, 5.43, 8.09], [4.47, 5.36, 10.8], [6.52, 2.76, 4.83], [9.27, 2.72, 9.06], [9.41, 5.95, 4.71], [4.14, 4.88, 6.17], [9.12, 5.09, 11.03], [7.92, 6.32, 1.49], [5.52, 1.14, 8.88], [12.05, 8.32, 4.83], [11.24, 3.21, 11.67], [3.64, 4.59, 1.2], [5.53, 10.33, 8.61], [2.11, 2.36, 1.28], [5.42, 5.09, 3.36], [2.78, 1.19, 8.81], [6.34, 4.31, 0.51], [11.23, 6.45, 6.86], [1.86, 3.91, 10.55], [6.37, 0.12, 6.35], [6.61, 6.13, 5.99], [7.02, 11.67, 1.62], [11.16, 0.83, 4.34], [4.28, 2.42, 3.12], [2.38, 4.25, 3.87], [9.65, 8.13, 12.03], [8.76, 1.45, 6.4], [1.87, 6.53, 5.84], [4.23, 7.35, 4.43], [3.93, 2.08, 6.06], [8.32, 10.19, 7.5], [8.1, 0.12, 9.29], [10.6, 0.5, 10.82], [8.83, 8.1, 6.1], [12.03, 5.69, 3.88], [5.74, 9.35, 5.79], [0.18, 8.01, 1.45], [4.28, 2.3, 11.24], [9.78, 8.22, 3.06], [2.12, 0.77, 3.98], [0.08, 2.11, 9.03], [3.36, 11.81, 1.5], [6.95, 7.56, 3.69], [9.87, 10.64, 1.92], [11.82, 6.66, 10.91], [4.25, 8.21, 10.24], [0.79, 11.23, 9.07], [3.54, 11.39, 6.46], [5.08, 7.07, 1.13], [4.02, 3.61, 8.67], [1.07, 1.15, 6.57], [5.86, 11.77, 11.21], [2.89, 9.14, 0.92], [9.76, 1.3, 1.57], [10.49, 5.67, 1.54], [7.11, 2.4, 2.3], [11.87, 3.02, 2.58], [10.84, 3.33, 6.66], [0.41, 10.59, 2.91]], "W": [[1.39, 1.01, 11.22], [7.42, 8.98, 1.25], [5.19, 9.55, 2.64], [2.41, 6.77, 11.77], [6.72, 3.88, 9.93], [0.71, 10.69, 5.85], [7.63, 9.54, 10.32], [8.27, 0.58, 3.9], [5.09, 11.95, 3.91], [5.6, 5.86, 8.47], [2.41, 6.92, 2.7]]}}, "density": {"method": "The volume that VASP's r²SCAN gave after the learned potential's quench.", "known_error": "Against 31 measured amorphous metals it was 3% high on average, and its root-mean-square error in a change was 9%.", "g_per_cm3": 15.9}}